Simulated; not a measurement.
{"formula": "Sr3Bi2V3O14", "space_group": "P-1", "property": "electric field gradients and quadrupole couplings", "method": {"name": "r²SCAN", "program": "dft", "known_error": "In our tests on 74 crystals, 83 quadrupole couplings of various elements lay typically 10% from the measured ones, and within 25% four times in five, though small ones can be far off."}, "notes": ["The gradients are for atoms at rest. Vzz is the tensor's principal value of largest size. A coupling is the size of eQVzz/h, for the isotope's tabulated quadrupole moment Q (Stone, IAEA, INDC(NDS)-0833, 2021, and for Bi arXiv:2503.19488). A site's number counts its element's sites in the structure's order. The gradients are calculated with harder PAW data than usual, which can change the gradients at elements other than Bi by about a tenth.", "Spin–orbit coupling is left out, which can move the gradients at and beside Bi. In our tests it moved some heavy elements' by next to nothing, and Bi's in Bi₂Se₃ by over half."], "caution": "Some of these results are doubtful; see the notes after them.", "structure": {"cell": {"a": 7.039, "b": 7.122, "c": 13.818, "alpha": 96.68, "beta": 97.24, "gamma": 108.55}, "sites": [["Sr", "2i", 0.24, 0.3416, 0.3179], ["Sr", "2i", 0.2454, 0.9113, 0.0589], ["Sr", "2i", 0.2515, 0.7916, 0.5433], ["Bi", "2i", 0.2552, 0.621, 0.8173], ["Bi", "2i", 0.2532, 0.0943, 0.7993], ["V", "2i", 0.2391, 0.8487, 0.2942], ["V", "2i", 0.2376, 0.3864, 0.0578], ["V", "2i", 0.3013, 0.3383, 0.5823], ["O", "2i", 0.0276, 0.3932, 0.1058], ["O", "2i", 0.0843, 0.6278, 0.316], ["O", "2i", 0.1008, 0.9645, 0.2229], ["O", "2i", 0.1316, 0.3442, 0.4844], ["O", "2i", 0.1484, 0.7981, 0.7219], ["O", "2i", 0.1509, 0.1821, 0.9639], ["O", "2i", 0.2057, 0.1274, 0.6359], ["O", "2i", 0.3452, 0.5983, 0.0123], ["O", "2i", 0.3533, 1.0109, 0.3997], ["O", "2i", 0.3665, 0.5602, 0.6658], ["O", "2i", 0.37, 0.9218, 0.8968], ["O", "2i", 0.3909, 0.3262, 0.1485], ["O", "2i", 0.4117, 0.8104, 0.2222], ["O", "2i", 0.4742, 0.6578, 0.4464]], "relaxed_in": "r²SCAN", "starting_structure": "a calculated one from the Alexandria database"}, "values": {"sites": {"Sr1": {"Vzz_1e21_V_per_m2": 7.65, "asymmetry": 0.42, "isotope": "87Sr", "quadrupole_coupling_size_MHz": 56.4, "highest_NQR_line_MHz": 9.26}, "Sr2": {"Vzz_1e21_V_per_m2": 5.76, "asymmetry": 0.85, "isotope": "87Sr", "quadrupole_coupling_size_MHz": 42.4, "highest_NQR_line_MHz": 6.65}, "Sr3": {"Vzz_1e21_V_per_m2": -7.61, "asymmetry": 0.19, "isotope": "87Sr", "quadrupole_coupling_size_MHz": 56.1, "highest_NQR_line_MHz": 9.33}, "Bi1": {"Vzz_1e21_V_per_m2": -56.1, "asymmetry": 0.52, "Vzz_axis": "along b", "isotope": "209Bi", "quadrupole_coupling_size_MHz": 572, "highest_NQR_line_MHz": 93.3}, "Bi2": {"Vzz_1e21_V_per_m2": -49.0, "asymmetry": 0.72, "Vzz_axis": "at 22° to its shortest bond (to O)", "isotope": "209Bi", "quadrupole_coupling_size_MHz": 500, "highest_NQR_line_MHz": 79.7}, "V1": {"Vzz_1e21_V_per_m2": 3.12, "asymmetry": 0.74, "isotope": "51V", "quadrupole_coupling_size_MHz": 3.92, "highest_NQR_line_MHz": 0.792}, "V2": {"Vzz_1e21_V_per_m2": -4.08, "asymmetry": 0.23, "isotope": "51V", "quadrupole_coupling_size_MHz": 5.13, "highest_NQR_line_MHz": 1.09}, "V3": {"Vzz_1e21_V_per_m2": 3.45, "asymmetry": 0.96, "isotope": "51V", "quadrupole_coupling_size_MHz": 4.34, "highest_NQR_line_MHz": 0.837}, "O1": {"Vzz_1e21_V_per_m2": 4.1, "asymmetry": 0.3, "isotope": "17O", "quadrupole_coupling_size_MHz": 2.53, "highest_NQR_line_MHz": 0.747}, "O2": {"Vzz_1e21_V_per_m2": 2.54, "asymmetry": 0.76, "isotope": "17O", "quadrupole_coupling_size_MHz": 1.57, "highest_NQR_line_MHz": 0.433}, "O3": {"Vzz_1e21_V_per_m2": 4.21, "asymmetry": 0.67, "isotope": "17O", "quadrupole_coupling_size_MHz": 2.6, "highest_NQR_line_MHz": 0.727}, "O4": {"Vzz_1e21_V_per_m2": -1.79, "asymmetry": 0.7, "isotope": "17O", "quadrupole_coupling_size_MHz": 1.11, "highest_NQR_line_MHz": 0.308}, "O5": {"Vzz_1e21_V_per_m2": 9.08, "asymmetry": 0.47, "isotope": "17O", "quadrupole_coupling_size_MHz": 5.62, "highest_NQR_line_MHz": 1.62}, "O6": {"Vzz_1e21_V_per_m2": 3.06, "asymmetry": 0.53, "isotope": "17O", "quadrupole_coupling_size_MHz": 1.89, "highest_NQR_line_MHz": 0.541}, "O7": {"Vzz_1e21_V_per_m2": 5.84, "asymmetry": 0.78, "isotope": "17O", "quadrupole_coupling_size_MHz": 3.62, "highest_NQR_line_MHz": 0.993}, "O8": {"Vzz_1e21_V_per_m2": 2.66, "asymmetry": 0.93, "isotope": "17O", "quadrupole_coupling_size_MHz": 1.65, "highest_NQR_line_MHz": 0.441}, "O9": {"Vzz_1e21_V_per_m2": -0.64, "asymmetry": 0.25, "isotope": "17O", "quadrupole_coupling_size_MHz": 0.394, "highest_NQR_line_MHz": 0.117}, "O10": {"Vzz_1e21_V_per_m2": -4.2, "asymmetry": 1.0, "isotope": "17O", "quadrupole_coupling_size_MHz": 2.6, "highest_NQR_line_MHz": 0.689}, "O11": {"Vzz_1e21_V_per_m2": 10.3, "asymmetry": 0.48, "isotope": "17O", "quadrupole_coupling_size_MHz": 6.4, "highest_NQR_line_MHz": 1.84}, "O12": {"Vzz_1e21_V_per_m2": 3.22, "asymmetry": 0.37, "isotope": "17O", "quadrupole_coupling_size_MHz": 1.99, "highest_NQR_line_MHz": 0.583}, "O13": {"Vzz_1e21_V_per_m2": 4.63, "asymmetry": 0.26, "isotope": "17O", "quadrupole_coupling_size_MHz": 2.86, "highest_NQR_line_MHz": 0.847}, "O14": {"Vzz_1e21_V_per_m2": 1.51, "asymmetry": 0.73, "isotope": "17O", "quadrupole_coupling_size_MHz": 0.936, "highest_NQR_line_MHz": 0.259}}}, "ground_state": {"method": "r²SCAN", "program": "dft", "energy_above_hull_meV_per_atom": 50, "magnetic_order": "none"}, "notes_on_the_results": {"notes": ["By Löwdin's projections, Bi1's p orbital along the axis of Vzz holds 0.65 electrons, and the two across it 0.50 each on average; Bi2's p orbital along the axis of Vzz holds 0.63 electrons, and the two across it 0.51 each on average. These counts move charge from anions to cations, so they compare only between sites with like neighbours, and to about 0.03 electron. In our tests an imbalance of under 0.2 electron followed the gradient poorly.", "At Sr1, Sr2, Sr3, V1, V2, V3, O1, O2, O3, O4, O5, O6, O7, O8, O9, O10, O11, O12, O13 and O14, a coarser mesh of k-points may change the gradient by up to a quarter, or by 0.04 × 10²¹ V/m² where it is small.", "Where the asymmetry is near 1, Vzz's sign and axis say little.", "The remaining notes are on the crystal's structure and ground state.", "The ground state's Fermi level lies about 0.2 eV below a gap of about 2.9 eV, with 2 holes between them for every 44 atoms. A functional without exact exchange, or a high symmetry, can spread out a carrier that the real crystal traps."]}, "run_times": {"this_property": ["r²SCAN single point with electric field gradients, 2 runs (44 atoms, 800 eV cutoff): 3.8 min (96 k-points) and 6.5 min (192 k-points) on 16 vCPUs (Intel Xeon).", "r²SCAN single point (44 atoms, 168 k-points): 2.2 min on 16 vCPUs (AMD EPYC).", "Together these used 3.3 vCPU-hours."]}}